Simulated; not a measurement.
{"formula": "Sc2In2S", "space_group": "R-3m", "property": "optical response and colour of a metal", "method": {"name": "r²SCAN", "program": "dft", "known_error": "In our tests on 21 metals, its reflectance near 633 nm missed the measured one by 4 percentage points in the median, but by 19 to 28 in copper, TiN and AuAl₂, and in an earlier test by 38 in VN."}, "notes": ["The spectrum is that of independent particles, without local fields or spin–orbit coupling. The free electrons' damping isn't calculated, but taken as 0.1 eV. The transitions between bands are smeared by 0.1 eV, and their lifetimes, which would smooth peaks and dips, are left out.", "A reflectance is a flat surface's at normal incidence, and the colour is that of its mirror reflection in daylight. They and ε are means over polarisations. The film is free-standing and has that mean ε, and the sunlight is AM1.5G. The sphere is far smaller than the wavelength, and a value for a range is a mean over photon energy. The dip is the lowest clear local minimum from 390 to 750 nm, and its place is only rough.", "The lowest plasmon is taken as the first energy at which ε₁ rises through zero with an ε₂ under 2, or under 5 if that zero is sharp. The strongest peak of energy loss can lie far higher. Over 8 eV ε₁ often grazes zero, so the plasmon can be many eV wide, and another zero could have counted. Its energy hasn't been tested against measurement."], "structure": {"cell": {"a": 3.526, "c": 31.459}, "sites": [["Sc", "6c", 0, 0, 0.2857], ["In", "6c", 0, 0, 0.4552], ["S", "3a", 0, 0, 0]], "relaxed_in": "r²SCAN", "starting_structure": "a calculated one from the Alexandria database"}, "values": {"unscreened_plasma_energy_of_free_electrons_eV": 4.46, "least_unscreened_plasma_energy_over_polarisations_eV": 3.25, "polarisation_of_plasmon_and_onset": "across c", "lowest_plasmon_eV": 12.51, "interband_onset_eV": null, "reflectance_percent": {"450 nm": 44, "550 nm": 54, "633 nm": 58, "650 nm": 59}, "permittivity_at_633_nm": {"ε1": -4.7, "ε2": 15}, "dip_in_reflectance": {"wavelength_nm": 450, "reflectance_percent": 44}, "interband_ε2": {"0.5 eV": 60, "0.75 eV": 32, "1 eV": 22, "1.25 eV": 22, "1.5 eV": 21, "2 eV": 14, "3 eV": 12, "5 eV": 4.6}, "plasmonic_quality_−ε1/ε2_at_633_nm": 0.31, "colour_CIELAB": {"L*": 78, "a*": -1, "b*": 8, "C*": 8}, "sunlight_absorbed_by_an_opaque_piece_percent": 41, "daylight_through_a_10_nm_film_percent": 31, "width_of_hyperbolic_range_eV": 0.0, "absorption_of_a_small_sphere_in_water_um2_per_um3": {"400 to 700 nm": 20, "700 to 1350 nm": 6.0}, "mean_interband_ε2_from_800_to_2500_nm": 29}, "ground_state": {"method": "r²SCAN", "program": "dft", "energy_above_hull_meV_per_atom": 103, "magnetic_order": "none"}, "notes_on_the_results": {"notes": ["The free electrons' plasma energy is 4.46 eV (5.0 across c and 3.2 along c). The plasmon is given for light polarised across c, where the crystal conducts best. With the transitions between bands, the lowest plasmon lies at 12.51 eV, where that polarisation's ε₁ rises through zero and ε₂, with the free electrons' part, is 0.70.", "For light polarised across c, the ε₂ of the transitions between bands is already over 1 at 0.3 eV, the lowest energy that is looked at, so no onset is given. A clear window, in which it stays under 1 just above the plasmon, is looked for only where the plasmon lies under 5 eV.", "At 633 nm, by axis, ε is −7.6 + 14i across c and 0.98 + 19i along c. Depending on the polarisation, it reflects 61% across c and 52% along c, a contrast of 9 points.", "The absorption of a small sphere of it in water has no strong, clear peak between 0.5 and 5 eV, but rises to 109 μm² per μm³ by 5 eV. The sphere's plasmon needs ε₁ near −3.5 and a small ε₂.", "From 2.44 eV to 3.56 eV, ε₁ is negative for one polarisation and positive for another, and that is the widest of several such stretches. But to count as hyperbolic it has to be larger in size than ε₂ in both, and no such range is 0.05 eV wide. Within that stretch it comes nearest at 2.61 eV, where ε is −3.2 + 9.7i across c and 3.5 + 11i along c."]}, "run_times": {"this_property": ["r²SCAN single point with independent-particle optics (5 atoms, 675 k-points, 43 empty bands): 4.4 min on 4 vCPUs (AMD EPYC)."]}}